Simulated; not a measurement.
{"conductor": "Al3Sc (L12)", "boundary": "Σ15 (5-12)[11-2] symmetric tilt boundary", "disorientation_deg": 48.2, "series": ["The resistance of grain boundaries in Al3Sc (L12): symmetric tilt about [11-2]", "The resistance of the Σ15 (5-12)[11-2] symmetric tilt boundary in cubic conductors"], "method": "Landauer transmission at zero bias between two semi-infinite perfect crystals, from plane-wave PAW DFT in our DFT code, in r²SCAN, PBEsol and LAK (the meta-GGA of Lebeda, Aschebrock and Kümmel), all on one structure. The junction's potential comes from a slab of 258 atoms, with about 15 Å or more of each crystal, k-points that span 38 Å or more, a Gaussian smearing of 0.1 eV and no search for lower electronic states. The program then solved that slab again with Fermi–Dirac occupations at 300 K, on k-points that it chose for an error of 1% in the resistance (86 inequivalent ones in r²SCAN, where the table of runs counts the first run's). Each crystal's potential comes from a bulk run of its own. The plane waves fade out smoothly around 330 eV in r²SCAN, 300 eV in PBEsol and 570 eV in LAK. The conductance per area, G, is averaged over the electrons' energies at 300 K, with the atoms at rest, and is summed over 479 inequivalent k-points in r²SCAN, which the program refined. With G₁ and G₂ the perfect crystals' ballistic conductances, the specific resistance is 1/G − (1/G₁ + 1/G₂)/2, a formula that takes the arriving electrons' directions to be randomised. 1 fΩ m² is 10⁻¹⁵ Ω m².", "structure_found_by": "The clean boundary is flat, ordered and at 0 K. 653 trials on interatomic potentials, ranked by the learned potential PET-MAD, proposed its forms, at the crystal's own composition. r²SCAN relaxed the best in a periodic bicrystal, whose boundaries are about 12 Å apart, and this is the lowest that ended soundly, or the simplest that ties with it. It was then set between two perfect crystals at r²SCAN's lattice, which were held at the offset of that bicrystal's grains, and r²SCAN relaxed the 19 Å between them again, in a slab with about 7 Å or more of each.", "tests": "On 15 ordered grain boundaries in 11 conductors, 25 Å of each crystal in the slab changed the resistance by at most 0.5%. Relaxing a region about 10 Å thicker around each of those boundaries changed its resistance by at most 2%. As a second code, SIESTA with TBtrans repeated 200 of our smaller ordered boundaries in PBEsol, on the same structures and by the same formula. Of those, 95 had a guest, and 183 were drawn at random. It gave no result on 2 more. Our DFT code's whole resistance differed from SIESTA's by a median 1.3%, and by at most 20%.", "lab_check": "We found no usable measurement of the resistance of a boundary or fault in such a compound. On elemental metals' clean boundaries this method missed its lab check, as in earlier studies, since real polycrystals resisted up to several times as much.", "results": {"r²SCAN": {"specific_resistance_fOhm_m2": 1.49, "conductance_per_fOhm_m2": 0.3098, "perfect_crystal's_ballistic_conductance_per_fOhm_m2": 0.576, "percent_of_channels_reflected": 46.2, "program's_estimate_of_the_k_sum's_error_in_the_conductance_percent": 0.6}, "PBEsol": {"specific_resistance_fOhm_m2": 1.48, "conductance_per_fOhm_m2": 0.3118, "perfect_crystal's_ballistic_conductance_per_fOhm_m2": 0.578, "percent_of_channels_reflected": 46.1, "program's_estimate_of_the_k_sum's_error_in_the_conductance_percent": 0.6}, "LAK": {"specific_resistance_fOhm_m2": 1.51, "conductance_per_fOhm_m2": 0.3076, "perfect_crystal's_ballistic_conductance_per_fOhm_m2": 0.574, "percent_of_channels_reflected": 46.4, "program's_estimate_of_the_k_sum's_error_in_the_conductance_percent": 0.6}}, "range_across_methods_as_percent_of_their_mean": 2.1, "resistivity_that_one_such_boundary_across_a_line_every_10_nm_would_add_uOhm_cm": {"r²SCAN": 14.9, "PBEsol": 14.8, "LAK": 15.1}, "copper_calculated_likewise": {"boundary": "Σ5 (210)[001] symmetric tilt boundary", "specific_resistance_fOhm_m2": {"r²SCAN": 0.142, "PBEsol": 0.14, "LAK": 0.146}, "this_boundary's_over_that": {"r²SCAN": 10, "PBEsol": 11, "LAK": 10}}, "the_boundary": {"about": "In r²SCAN, for the clean boundary in the periodic bicrystal. A bond joins unlike atoms within 3.61 Å. An atom is disturbed if its neighbours lie, as a root mean square, over a tenth of the shortest bond from their places in either grain.", "lattice_constants_A": [4.087, 4.087, 4.087], "energy_J_m2": 1.057, "excess_volume_A3_per_A2": 0.44, "repeat's_area_A2": 91.5, "the_boundary's_plane_is": "a mirror", "disturbed_atoms_per_nm2": 24.1, "net_bonds_missing_per_nm2": 6.6, "shortest_distances_A": {"bicrystal": {"Al–Al": 2.44, "Al–Sc": 2.73, "Sc–Sc": 2.93}, "bulk": {"Al–Al": 2.89, "Al–Sc": 2.89, "Sc–Sc": 4.09}}}, "its_electrons": {"method": "r²SCAN", "percent_reflected_at_0.15_eV_below_the_Fermi_level_at_it_and_0.15_eV_above": [47, 46, 46]}, "structure": {"repeat_in_the_plane_A": [[10.0101, 0.0, 0.0], [0.0, 9.1379, 0.0]], "lower_crystal": {"fills_the_heights_below_A": 3.02, "vectors_A": [[0.0, 9.1379, 0.0], [-10.0101, 0.0, 0.0], [-1.6684, -3.6552, 0.7461]], "atoms_A": [["Sc", 5.839, -2.741, 5.818], ["Al", 5.005, 0.0, 6.191], ["Al", 5.005, -1.828, 8.429], ["Al", 7.508, -0.914, 7.31]]}, "atoms_between_A": [["Al", 6.676, 5.483, 3.21], ["Al", 1.67, 5.486, 3.211], ["Al", 5.838, 8.224, 3.586], ["Sc", 0.832, 8.221, 3.582], ["Al", 5.009, 1.827, 3.951], ["Al", 0.002, 1.827, 3.956], ["Al", 4.176, 4.57, 4.328], ["Sc", 9.181, 4.572, 4.332], ["Al", 3.339, 7.313, 4.707], ["Al", 8.34, 7.31, 4.706], ["Al", 2.507, 0.91, 5.077], ["Sc", 7.51, 0.915, 5.075], ["Al", 1.672, 3.652, 5.453], ["Al", 6.68, 3.657, 5.45], ["Al", 0.832, 6.4, 5.831], ["Sc", 5.837, 6.389, 5.839], ["Al", 5.008, -0.004, 6.183], ["Al", 0.005, -0.011, 6.185], ["Sc", 4.181, 2.753, 6.559], ["Al", 9.181, 2.751, 6.556], ["Al", 8.339, 5.498, 6.963], ["Al", 3.333, 5.484, 6.961], ["Al", 7.498, 8.212, 7.329], ["Sc", 2.5, 8.205, 7.347], ["Al", 6.674, 1.833, 7.682], ["Al", 1.696, 1.847, 7.708], ["Sc", 0.823, 4.589, 8.048], ["Al", 5.832, 4.575, 8.095], ["Al", 4.999, 7.274, 8.454], ["Al", 9.985, 7.277, 8.48], ["Al", 4.206, 0.917, 8.739], ["Sc", 9.198, 0.909, 8.742], ["Al", 8.349, 3.681, 9.166], ["Al", 3.34, 3.738, 9.239], ["Sc", 7.455, 6.354, 9.652], ["Al", 2.428, 6.325, 9.71], ["Al", 1.615, 9.1, 9.884], ["Al", 6.695, 0.003, 9.914], ["Al", 0.848, 2.839, 10.264], ["Sc", 5.844, 2.815, 10.303], ["Al", 4.957, 5.505, 10.903], ["Al", 9.941, 5.447, 10.914], ["Sc", 4.112, 8.229, 10.913], ["Al", 9.127, 8.2, 11.03], ["Al", 3.261, 1.821, 11.121], ["Al", 8.363, 1.864, 11.16], ["Al", 5.789, 0.889, 12.382], ["Al", 6.64, 7.38, 12.382], ["Al", 7.429, 4.677, 12.382], ["Al", 1.568, 7.313, 12.382], ["Sc", 0.813, 0.981, 12.382], ["Sc", 2.534, 4.467, 12.382], ["Al", 8.363, 1.864, 13.603], ["Al", 3.261, 1.821, 13.642], ["Al", 9.127, 8.2, 13.733], ["Sc", 4.112, 8.229, 13.85], ["Al", 9.941, 5.447, 13.849], ["Al", 4.957, 5.505, 13.86], ["Sc", 5.844, 2.815, 14.46], ["Al", 0.848, 2.839, 14.499], ["Al", 6.695, 0.003, 14.849], ["Al", 1.615, 9.1, 14.879], ["Al", 2.428, 6.325, 15.054], ["Sc", 7.455, 6.354, 15.111], ["Al", 3.34, 3.738, 15.524], ["Al", 8.349, 3.681, 15.597], ["Sc", 9.198, 0.909, 16.021], ["Al", 4.206, 0.917, 16.024], ["Al", 9.985, 7.277, 16.283], ["Al", 4.999, 7.274, 16.309], ["Al", 5.832, 4.575, 16.668], ["Sc", 0.823, 4.589, 16.715], ["Al", 1.696, 1.847, 17.055], ["Al", 6.674, 1.833, 17.082], ["Sc", 2.5, 8.205, 17.416], ["Al", 7.498, 8.212, 17.434], ["Al", 3.333, 5.484, 17.802], ["Al", 8.339, 5.498, 17.8], ["Al", 9.181, 2.751, 18.207], ["Sc", 4.181, 2.753, 18.204], ["Al", 5.008, -0.004, 18.58], ["Al", 0.005, -0.011, 18.579], ["Al", 0.832, 6.4, 18.932], ["Sc", 5.837, 6.389, 18.924], ["Al", 1.672, 3.652, 19.31], ["Al", 6.68, 3.657, 19.313], ["Al", 2.507, 0.91, 19.686], ["Sc", 7.51, 0.915, 19.688], ["Al", 3.339, 7.313, 20.056], ["Al", 8.34, 7.31, 20.057], ["Al", 4.176, 4.57, 20.435], ["Sc", 9.181, 4.572, 20.431], ["Al", 5.009, 1.827, 20.812], ["Al", 0.002, 1.827, 20.807], ["Al", 5.838, 8.224, 21.177], ["Sc", 0.832, 8.221, 21.181], ["Al", 6.676, 5.483, 21.553], ["Al", 1.67, 5.486, 21.552]], "upper_crystal": {"fills_the_heights_above_A": 21.743, "vectors_A": [[0.0, -9.1379, 0.0], [10.0101, 0.0, 0.0], [1.6684, 3.6552, 0.7461]], "atoms_A": [["Sc", 4.171, 2.741, 18.199], ["Al", 5.005, 0.0, 18.572], ["Al", 5.005, 1.828, 20.811], ["Al", 2.503, 0.914, 19.691]]}}, "run_times": ["r²SCAN relaxation between two leads, in our DFT code (174 atoms): 10 s on one H200.", "r²SCAN transmission in our DFT code (258 atoms): 302 s on one H200.", "PBEsol transmission in our DFT code (258 atoms): 258 s on one H200.", "LAK transmission in our DFT code (258 atoms): 642 s on one H200."]}